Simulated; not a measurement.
{"formula": "MgCdGe2P4", "space_group": "I-4", "property": "surface energy and band edges", "of": {"face": "(0 0 1)", "terminations": ["half a plane of CdGe, with 2 P at 1.36 Å beneath it as cut", "half a plane of CdGe, with 2 P at 1.36 Å beneath it as cut"]}, "method": {"name": "r²SCAN on a slab, with HSE06 for the band edges that are marked so", "program": "dft", "known_error": "In our tests on ten faces, ionisation energies were on average 0.4 eV off in HSE06 and 0.8 in r²SCAN, and up to 1.1 and 1.7 too low (MgO), and seven faces' affinities 0.3 and 0.4 eV off on average, and up to 0.9 and 1.2; the surface energy is untested."}, "notes": ["The band edges are the crystal's own, and leave out the face's states in the gap, which either side may hold.", "The cut leaves half of one plane on each side, and a face that ends in a whole plane can have very different values.", "The cut breaks 6.0 Cd–P (2.57 Å) and 6.0 Ge–P (2.33 Å) bonds per nm², for the two new faces together.", "The slab's two sides end in the same planes, but their atoms may lie differently, so its energy and stress are their means, and any pair of numbers has one for each.", "The slab is bare and stoichiometric. A learned potential (PET-OMat) chose its cut and starting positions, from which r²SCAN relaxed it, with its middle held. A reconstruction may have been missed.", "The remaining notes are on the crystal's structure and ground state.", "The gap in r²SCAN is typically 20 to 30% too narrow, by our tests."], "caution": "Some of these results are doubtful; see the notes after them.", "structure": {"cell": {"a": 5.76, "c": 10.725}, "sites": [["Mg", "2a", 0, 0, 0], ["Cd", "2c", 0, 0.5, 0.25], ["Ge", "2b", 0, 0, 0.5], ["Ge", "2d", 0, 0.5, 0.75], ["P", "8g", 0.218, 0.2529, 0.6233]], "relaxed_in": "r²SCAN", "starting_structure": "a calculated one from the Open Quantum Materials Database", "slab": {"atoms": 64, "thickness_A": 21.4, "surface_cell": {"a": 8.15, "b": 8.15, "gamma": 90.0}}}, "values": {"mean_surface_energy_J_per_m2": 0.93, "ionisation_energy_eV": [4.95, 4.88], "electron_affinity_eV": [3.19, 3.12], "ionisation_energy_hse06_eV": [5.07, 5.02], "electron_affinity_hse06_eV": [2.9, 2.85], "filled_surface_states_above_valence_top_eV": 0.11, "empty_surface_states_below_conduction_bottom_eV": 1.13, "mean_tensile_surface_stress_averaged_over_directions_N_per_m": 1.0, "outer_atoms_move_out_from_slab_middle_A": [{"Cd": -0.81, "Ge": 0.33}, {"Cd": -0.69, "Ge": 0.16}]}, "ground_state": {"method": "r²SCAN", "program": "dft", "energy_above_hull_meV_per_atom": 0, "magnetic_order": "none"}, "notes_on_the_results": {"notes": ["Relaxing forms new P–P bonds of 2.20 Å.", "The slab has a gap of at most 0.6 eV, because its faces have states of their own or charge passes between them. Moments or a larger reconstruction could widen the gap and lower the energy.", "Another cut of this face gives 0.89 J/m², as the mean of its two sides.", "Another cut of this face, which the learned potential puts about as low or lower, wasn't calculated to the end or failed a check."]}, "run_times": {"this_property": ["The learned potential PET-OMat, first guess at the structure, which DFT may not use (8 atoms): 9 s on 4 vCPUs (Intel Xeon).", "The learned potential PET-OMat, screening and relaxations of candidate slabs, 3 runs (at most 128 atoms): from 72 s (1 face) to 6.4 min (14 faces) on 16 vCPUs (AMD EPYC), summing to 9.1 min.", "r²SCAN single point, 25 runs: from 14 s (16 atoms, 105 k-points) to 3.6 min (64 atoms, 54 k-points, cell with vacuum) on 16 vCPUs (AMD EPYC), summing to 21 min.", "r²SCAN single point, 10 runs: from 10 s (8 atoms, 60 k-points) to 44 s (16 atoms, 105 k-points) on 4 vCPUs, summing to 3.8 min.", "r²SCAN relaxation in a fixed cell, 7 runs (cell with vacuum): from 16 s (24 atoms, 9 k-points, 6 steps) to 2.0 min (64 atoms, 12 k-points, 7 steps) on 16 vCPUs (AMD EPYC), summing to 6.1 min.", "r²SCAN relaxation in a fixed cell (48 atoms, 6 k-points, cell with vacuum, 7 steps): 2.8 min on 4 vCPUs (Intel Xeon 6975P-C).", "r²SCAN single point with band energies, 4 runs (cell with vacuum): from 44 s (40 atoms, 9 k-points, bands at 20 k-points) to 2.4 min (64 atoms, 15 k-points, bands at 22 k-points) on 16 vCPUs (AMD EPYC), summing to 6.8 min.", "r²SCAN single point with band energies (8 atoms, 4×4×4 k-mesh, bands at 1 k-point): 6 s on 4 vCPUs (AMD EPYC).", "HSE06 single point with band energies (8 atoms, 4×4×4 k-mesh, bands at 2 k-points): 26 s on 16 vCPUs (Intel Xeon).", "HSE06 single point, 4 runs (cell with vacuum): from 2.2 min (24 atoms, 4 k-points) to 33 min (48 atoms, 6 k-points) on 16 vCPUs (AMD EPYC), summing to 85 min.", "Together these used 35 vCPU-hours.", "These runs were for 6 cuts of its faces together."]}}